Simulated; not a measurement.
{"formula": "W3Te4Se2", "space_group": "P3m1", "property": "Pockels effect", "method": {"name": "r²SCAN perturbation theory for χ⁽²⁾, the Raman tensors and the Born charges, and r²SCAN+rVV10 finite displacements for the vibrations at Γ, in a clamped cell at 0 K and at low optical frequency", "program": "The DFT code, with our own scripts for combining those by Veithen, Gonze and Ghosez's formula", "known_error": "The error of these figures isn't known, since our tests against measurement counted no such run."}, "notes": ["If spin–orbit coupling, which this response leaves out, makes the real gap narrower than r²SCAN's is without it, the electrons' response is probably larger, and if it closes or inverts the gap these values don't hold.", "The remaining notes are on the crystal's structure and ground state.", "The ground state's two gaps alone don't show whether spin–orbit coupling has inverted the bands.", "With spin–orbit coupling a gap in r²SCAN+rVV10 is usually too narrow, unless the bands are inverted, so it needn't be nearer the real one than the gap without."], "caution": "Some of these results are doubtful; see the notes after them.", "values": {"largest_r_pm_per_V": null, "largest_n3r_pm_per_V": null, "largest_n3r_over_the_permittivity_along_the_field_pm_per_V": null}, "structure": {"cell": {"a": 3.451, "c": 21.485}, "sites": [["W", "1a", 0, 0, 0], ["W", "1a", 0, 0, 0.348], ["W", "1b", "1/3", "2/3", 0.6652], ["Te", "1a", 0, 0, 0.5798], ["Te", "1a", 0, 0, 0.7506], ["Te", "1b", "1/3", "2/3", 0.0853], ["Te", "1b", "1/3", "2/3", 0.9146], ["Se", "1b", "1/3", "2/3", 0.2729], ["Se", "1b", "1/3", "2/3", 0.4232]], "relaxed_in": "r²SCAN+rVV10", "starting_structure": "a calculated one from the Alexandria database"}, "ground_state": {"method": "r²SCAN+rVV10", "program": "dft", "energy_above_hull_meV_per_atom": 61, "magnetic_order": "none"}, "notes_on_the_results": {"notes": ["This run failed a check, so its figures are only in these notes, as calculated, and aren't given as values. In r²SCAN+rVV10 the least direct gap is only 0.43 eV, under our limit of 0.7 eV, below which a response of third order depends strongly on the gap, and may not be converged.", "The electrons' response keeps r²SCAN's own gap, which is about 1.0 eV on its k-mesh, though a mesh can miss the band edges. The cell is clamped, as above its acoustic resonances, so the part that a piezoelectric strain adds is left out.", "r in pm/V, with its electrons' and its ions' parts in brackets, and x along a and z along c: r₃₃ = +2.32 (+2.25, +0.08), r₂₂ = +0.41 (+0.38, +0.03), r₅₁ = −0.36 (−0.35, −0.01), r₁₃ = −0.14 (−0.14, 0.00), and symmetry gives the rest.", "The largest coefficient for any polarisation of the light and direction of the field is 2.32 pm/V, for light polarised along c and a field along c. The clamped permittivity along that field is 6.50.", "Of that coefficient, taken as positive, the electrons give +2.25 pm/V and the ions +0.08. The ions' largest parts come from the vibrations at 249 cm⁻¹ (+0.11 pm/V, with its kinetic energy 55% on W and 40% on Te), 248 cm⁻¹ (−0.10 pm/V, with 90% on Se) and 26 cm⁻¹ (+0.05 pm/V, with 45% on W, 44% on Te and 11% on Se).", "The electrons' refractive index n at low frequency is 4.051 for light polarised across c and 2.537 along it. A field E changes the refractive index n by −n³rE/2.", "The product n³r reaches 37.9 pm/V, for about the same light and field as r.", "The ratio of n³r to the clamped permittivity along the field reaches 5.83 pm/V, for about the same light and field as r.", "The remaining notes are on the crystal's structure and ground state.", "In a separate calculation of its elastic constants at 0 K, a strain lowered the structure's energy, so it came out mechanically unstable. These values are for it undistorted.", "In r²SCAN+rVV10, a gap as narrow as this crystal's is often half the real one, or less."]}, "run_times": {"this_property": ["r²SCAN DFPT Raman tensors and χ⁽²⁾ with their ground state (9 atoms, 98 k-points, 288-point k-mesh for the density and further k-points of its own for the field's response): 8.2 min on 16 vCPUs (Intel Xeon).", "r²SCAN+rVV10 finite-difference Γ-point phonons with their ground state (9 atoms, 225 k-points): 4.3 min on 16 vCPUs (Intel Xeon).", "r²SCAN DFPT permittivity and Born charges with their ground state (9 atoms, 225 k-points, further k-points of its own for the field's response): 70 s on 16 vCPUs (AMD EPYC).", "Together these used 3.7 vCPU-hours."]}}